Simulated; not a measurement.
{"formula": "Rh6Sn4B", "space_group": "P6_3/mmc", "property": "plasma frequency and Fermi velocity", "method": {"name": "r²SCAN", "program": "The DFT code and BoltzTraP2 26.3.1", "known_error": "In our tests on 28 metals, its plasma frequencies missed the measured ones by 13% in the median and were mostly too high, most of all in the magnets Fe and FeSn, at 1.7 and 2.6 times the measured."}, "notes": ["BoltzTraP2 interpolated the bands from 864 irreducible k-points. The sums over the Fermi surface are at 300 K, without spin–orbit coupling. The plasma frequency is Drude's, unscreened. All electrons are taken to have one mean free path λ, which isn't calculated. Correlations that make electrons heavier are left out."], "structure": {"cell": {"a": 5.614, "c": 13.752}, "sites": [["Rh", "12k", 0.1679, 0.3358, 0.0936], ["Sn", "2b", 0, 0, 0.25], ["Sn", "2c", "1/3", "2/3", 0.25], ["Sn", "4f", "1/3", "2/3", 0.5759], ["B", "2a", 0, 0, 0]], "relaxed_in": "r²SCAN", "starting_structure": "a measured one from the Crystallography Open Database"}, "values": {"plasma_frequency_eV": 2.6, "rms_fermi_velocity_1e5_m_per_s": 4.46, "resistivity_times_mean_free_path_1e-16_ohm_m2": 34.8, "lowest_plasma_frequency_eV": 2.02, "highest_plasma_frequency_eV": 3.47, "resistivity_times_mean_free_path_along_best_axis_1e-16_ohm_m2": 22.2, "resistivity_times_mean_free_path_along_worst_axis_1e-16_ohm_m2": 48.7}, "ground_state": {"method": "r²SCAN", "program": "dft", "energy_above_hull_meV_per_atom": 0, "magnetic_order": "none"}, "notes_on_the_results": {"notes": ["The plasma frequency is 2.02 eV in the ab plane and 3.47 along c, with a root mean square of 2.60. On their own k-mesh, these sums have 0.22 states per eV and atom at the Fermi level.", "The resistivity times λ is 48.7 × 10⁻¹⁶ Ω m² in the ab plane and 22.2 along c, with a harmonic mean of 34.8."]}, "run_times": {"this_property": ["r²SCAN single point with band energies, 10 runs (22 atoms, 147 k-points): from 16 s (bands at 57 k-points) to 2.1 min (bands at 432 k-points) on 16 vCPUs, summing to 9.4 min.", "BoltzTraP2, band interpolation and Boltzmann transport, 5 runs (22 atoms, 7 bands): from 3 s (57 irreducible k-points) to 8 s (864 irreducible k-points) on 4 vCPUs (AMD EPYC), summing to 24 s.", "Together these used 2.5 vCPU-hours."]}}